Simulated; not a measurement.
{"formula": "SrV3O7", "space_group": "Pmmn", "property": "effective masses", "method": {"name": "r²SCAN+U without spin–orbit coupling or phonons, as the bare bands' conductivity masses, averaged over each edge's carriers at 300 K", "program": "The DFT code and BoltzTraP2 26.3.1"}, "notes": ["A carrier's mass is the harmonic mean over directions.", "The distance to the next band is the least at one k-point, among the states within 0.1 eV of the edge.", "The moments are held in their order, which a real crystal may have lost at 300 K. Another order, even of nearly the same energy, can halve or double a heavy mass.", "Values are capped at 50 mₑ. A heavier mass is only rough, and the interpolation's noise can make it far too light.", "These masses can depend strongly on the U, and with the same U two codes differed by a quarter in one of our tests. Real carriers in such a crystal may hop as small polarons, which are left out.", "Coordinates of k are in the reciprocal axes of the conventional cell.", "The remaining notes are on the crystal's structure and ground state.", "r²SCAN+U can choose the wrong magnetic order, or give one to a crystal that really has none.", "A U can give moments to a compound with one d electron that really has none, as it does the metal SrVO₃, and VO₂, whose ions really pair."], "caution": "Some of these results are doubtful; see the notes after them.", "values": {"electron_mass_mₑ": 10, "electron_masses_by_direction_mₑ": {"along a": 5.2, "along c": 14, "along b": 28}, "electron_density_of_states_mass_mₑ": 7.4, "effective_density_of_conduction_states_at_300_K_per_cm3": 5.1e+20, "conduction_bottom_at": "zone-boundary point k = (0.5, 0.5, 0.5)", "distance_to_the_next_conduction_band_of_its_spin_eV": 0.01, "hole_mass_mₑ": 9.7, "hole_masses_by_direction_mₑ": {"along a": 3.6, "along b": 34, "along c": "over 50"}, "hole_density_of_states_mass_mₑ": 9.7, "effective_density_of_valence_states_at_300_K_per_cm3": 7.6e+20, "valence_top_at": "zone-boundary point k = (0.5, 0, 0)", "distance_to_the_next_valence_band_of_its_spin_eV": 0.08}, "structure": {"origin_choice": 2, "cell": {"a": 5.271, "b": 10.495, "c": 5.4}, "sites": [["Sr", "2a", 0.25, 0.25, 0.1446], ["V", "2b", 0.25, 0.75, 0.4094], ["V", "4e", 0.25, 0.0167, 0.622], ["O", "2b", 0.25, 0.75, 0.1084], ["O", "4e", 0.25, 0.049, 0.9143], ["O", "8g", 0.0132, 0.6205, 0.5385]], "relaxed_in": "r²SCAN+U (U = 1 eV on V)", "starting_structure": "a measured one from the Crystallography Open Database"}, "ground_state": {"method": "r²SCAN+U", "program": "dft", "energy_above_hull_meV_per_atom": 10, "magnetic_order": "antiferromagnetic"}, "notes_on_the_results": {"notes": ["Holes, whose edge lies at the zone-boundary point k = (0.5, 0, 0): 3.65 mₑ along a, 34.4 along b and 180 along c, with a harmonic mean of 9.72. Their density-of-states mass, with all bands and valleys, is 9.72 mₑ. At the edge's own wavevector, the next band of its spin lies 0.15 eV lower. Among the states within 0.1 eV of the edge, that vertical distance falls to about 0.08 eV.", "HSE06 puts the conduction bottom at Γ, so the electrons' masses may differ from these.", "The gap of these bands, 2.18 eV, is well under HSE06's, 3.74, but HSE06 can overstate the gaps of such compounds, so either may be the nearer."], "on_the_method": {"known_error": "We have no test on magnets or on bands as narrow as its electrons' and holes', whose masses depend strongly on the functional and the U, and whose real carriers often hop as small polarons."}}, "run_times": {"this_property": ["r²SCAN+U single point with band energies, 5 runs (22 atoms, 144 k-points, spin-polarised): from 52 s (bands at 9 k-points) to 5.4 min (bands at 320 k-points) on 16 vCPUs, summing to 13 min.", "BoltzTraP2, band interpolation and Boltzmann transport (22 atoms, 20 bands, 233 irreducible k-points): 10 s on 4 vCPUs (Intel Xeon).", "Together these used 3.5 vCPU-hours."]}}